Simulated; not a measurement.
{"formula": "GeSi2As3", "space_group": "C2/m", "property": "phonon spectrum", "method": {"name": "harmonic phonons by finite displacements in r²SCAN+rVV10", "program": "The DFT code for the forces and phonopy 4.13 for the interpolation, with our own scripts for the force constants and sums", "known_error": "In our tests of r²SCAN on insulators without moments, the highest optical frequency at Γ, without any longitudinal shift, was typically 1.3% from the measured one (91 crystals) and the entropy at 298 K 1.2% (62), with nine in ten within about 6 and 4%, but one soft polar mode was 30% too low."}, "notes": ["The force constants are from frozen waves at 6 distinct wavevectors, on a superlattice that is at least 7 Å across.", "The LO–TO splitting is from Born charges and ε∞ found by perturbation theory with r²SCAN.", "The sums over the modes are given whether or not the crystal survives to each temperature, and leave out anharmonicity and thermal expansion.", "An instability between the calculated wavevectors could be missed, as could a weak one to a uniform strain.", "The Debye temperature is that of a Debye spectrum with the same mean frequency, and can lie far from the usual one, which rests on the sound waves.", "The dispersion's lines are in the reciprocal axes of the conventional cell, and run from Γ up to the wave that doubles the primitive cell. A point with * is interpolated, which is least sure for the lowest branches, and can make a real mode imaginary. At ζ = 0 the longitudinal modes have their shift for that direction. On a superlattice under 10 Å across, a low mode with * can be off by half or more, as one was in our test of HfVGe.", "Wavevectors q are in the reciprocal axes of the conventional cell."], "caution": "Some of these results are doubtful; see the notes after them.", "structure": {"cell": {"a": 16.132, "b": 3.707, "c": 9.63, "beta": 105.05}, "sites": [["Ge", "4i", 0.0682, 0, 0.0923], ["Si", "4i", 0.262, 0, 0.7066], ["Si", "4i", 0.3683, 0, 0.582], ["As", "4i", 0.0388, 0, 0.3325], ["As", "4i", 0.3344, 0, 0.3269], ["As", "4i", 0.3426, 0, 0.9507]], "relaxed_in": "r²SCAN+rVV10", "starting_structure": "a calculated one from the Open Quantum Materials Database"}, "values": {"has_imaginary_modes": false, "highest_frequency_cm-1": 508, "optical_frequencies_at_gamma_cm-1": [64, 67, 69, 87, 88, 99, 100, 113, 119, 127, 137, 154, 162, 183, 185, 206, 251, 254, 260, 271, 294, 302, 323, 352, 354, 365, 368, 390, 403, 410, 421, 503, 508], "frequencies_at_zone_boundary_cm-1": {"q = (0, 0, 1/2)": [18, 35, 39, 53, 67, 75, 93, 96, 99, 99, 100, 119, 122, 139, 152, 166, 176, 190, 207, 251, 254, 258, 273, 294, 296, 336, 352, 354, 365, 368, 396, 403, 408, 422, 502, 505], "q = (1, 0, 0)": [24, 38, 45, 58, 71, 81, 94, 94, 95, 96, 102, 117, 122, 136, 148, 165, 177, 191, 207, 252, 253, 258, 273, 294, 296, 336, 352, 353, 365, 367, 396, 400, 408, 418, 501, 504], "q = (1, 0, 1/2)": [26, 33, 37, 67, 71, 77, 90, 94, 97, 102, 112, 117, 129, 141, 150, 157, 180, 181, 207, 252, 253, 260, 271, 295, 303, 323, 352, 354, 365, 367, 390, 403, 407, 419, 498, 506], "q = (1/2, 1/2, 0)": [69, 80, 89, 94, 99, 107, 109, 118, 127, 131, 136, 139, 139, 158, 159, 181, 193, 198, 206, 244, 244, 260, 261, 283, 300, 303, 361, 363, 369, 372, 379, 384, 393, 398, 499, 500], "q = (1/2, 1/2, 1/2)": [71, 85, 87, 99, 100, 108, 112, 122, 124, 135, 137, 137, 138, 155, 156, 181, 191, 198, 206, 244, 244, 260, 261, 283, 299, 303, 361, 363, 370, 372, 378, 383, 394, 394, 497, 498]}, "dispersion_cm-1": {"(ζ, 0, 0)": {"ζ = 0": [0, 0, 0, 64, 67, 69, 87, 88, 99, 100, 113, 119, 127, 139, 154, 162, 183, 185, 208, 251, 254, 260, 271, 294, 302, 323, 352, 355, 365, 368, 394, 403, 410, 421, 503, 508], "ζ = 1/2*": [17, 29, 38, 51, 65, 81, 89, 90, 98, 100, 106, 118, 125, 137, 151, 164, 179, 188, 207, 251, 253, 259, 272, 294, 298, 331, 352, 354, 365, 367, 394, 402, 409, 420, 502, 506], "ζ = 1": [24, 38, 45, 58, 71, 81, 94, 94, 95, 96, 102, 117, 122, 136, 148, 165, 177, 191, 207, 252, 253, 258, 273, 294, 296, 336, 352, 353, 365, 367, 396, 400, 408, 418, 501, 504]}, "(0, ζ, 0)": {"ζ = 0": [0, 0, 0, 64, 67, 69, 87, 88, 99, 100, 113, 119, 127, 137, 154, 162, 183, 185, 206, 253, 254, 260, 271, 294, 302, 323, 352, 356, 368, 374, 390, 403, 410, 421, 503, 508], "ζ = 1/2*": [69, 86, 89, 90, 99, 99, 117, 119, 127, 128, 136, 139, 140, 158, 159, 182, 192, 199, 206, 244, 244, 260, 261, 283, 300, 303, 361, 363, 370, 371, 381, 382, 396, 396, 499, 499], "ζ = 1": [24, 38, 45, 58, 71, 81, 94, 94, 95, 96, 102, 117, 122, 136, 148, 165, 177, 191, 207, 252, 253, 258, 273, 294, 296, 336, 352, 353, 365, 367, 396, 400, 408, 418, 501, 504]}, "(0, 0, ζ)": {"ζ = 0": [0, 0, 0, 64, 67, 69, 87, 88, 99, 100, 113, 119, 127, 139, 155, 162, 183, 185, 209, 251, 254, 260, 271, 294, 302, 323, 352, 355, 365, 368, 394, 403, 410, 422, 503, 508], "ζ = 1/4*": [14, 21, 41, 48, 62, 81, 86, 90, 98, 100, 112, 119, 124, 139, 154, 163, 179, 188, 208, 251, 254, 259, 272, 294, 299, 330, 352, 354, 365, 368, 395, 403, 409, 422, 503, 507], "ζ = 1/2": [18, 35, 39, 53, 67, 75, 93, 96, 99, 99, 100, 119, 122, 139, 152, 166, 176, 190, 207, 251, 254, 258, 273, 294, 296, 336, 352, 354, 365, 368, 396, 403, 408, 422, 502, 505]}}, "density_of_states": {"bin_width_cm-1": 40, "percent_of_modes": [2, 8, 16, 15, 9, 3, 11, 7, 4, 16, 3, 0, 6]}, "mean_frequency_cm-1": 230, "mean_frequency_by_element_cm-1": {"Ge": 193, "Si": 342, "As": 168}, "debye_temperature_of_the_mean_frequency_K": 441, "widest_gap_cm-1": 74, "branch_groups": [{"branches": 19, "range_cm-1": [0, 210], "kinetic_energy_percent": {"As": 74, "Ge": 14, "Si": 11}}, {"branches": 4, "range_cm-1": [244, 273], "kinetic_energy_percent": {"Ge": 57, "As": 41}}, {"branches": 3, "range_cm-1": [283, 336], "kinetic_energy_percent": {"Si": 41, "Ge": 32, "As": 28}}, {"branches": 8, "range_cm-1": [352, 422], "kinetic_energy_percent": {"Si": 83, "As": 17}}, {"branches": 2, "range_cm-1": [496, 508], "kinetic_energy_percent": {"Si": 96}}], "zero_point_energy_meV_per_atom": 42.8, "vibrational_free_energy_meV_per_atom": {"50 K": 42, "100 K": 39, "200 K": 23, "298 K": -2, "600 K": -120, "1000 K": -335}, "vibrational_entropy_J_per_K_mol_atoms": {"50 K": 3.1, "100 K": 9.3, "200 K": 20.5, "298 K": 28.8, "600 K": 45.1, "1000 K": 57.5}, "isochoric_heat_capacity_J_per_K_mol_atoms": {"50 K": 5.8, "100 K": 12.4, "200 K": 19.4, "298 K": 22.0, "600 K": 24.1, "1000 K": 24.6}, "isochoric_specific_heat_at_298_K_J_per_g_K": 0.374, "mean_on_site_force_constant_N_per_m": {"Ge": 193, "Si": 219, "As": 161}, "rms_displacement_along_one_axis_at_298_K_Å": {"Ge": 0.107, "Si": 0.101, "As": 0.105}, "rms_displacement_along_one_axis_at_0_K_Å": {"Ge": 0.042, "Si": 0.05, "As": 0.043}, "rms_displacement_by_axis_at_298_K_Å": {"Ge": {"a": 0.128, "b": 0.091, "c": 0.114}, "Si": {"a": 0.113, "b": 0.091, "c": 0.102}, "As": {"a": 0.117, "b": 0.095, "c": 0.108}}}, "ground_state": {"method": "r²SCAN+rVV10", "program": "dft", "energy_above_hull_meV_per_atom": 0, "magnetic_order": "none"}, "notes_on_the_results": {"notes": ["The optical frequencies at Γ are without the shift of the longitudinal modes, which takes none above the highest.", "The zone's boundary is listed only where a wave doubles the cell. The softest mode there has 63% of its kinetic energy on As and 32% on Ge.", "The displacements are rough, since they rest on long waves that slide layers, chains or molecules past one another.", "The remaining notes are on the crystal's structure and ground state.", "At its size, the gap in r²SCAN+rVV10 is typically 20 to 40% too narrow, by our tests, and can be under half the real one."]}, "run_times": {"this_property": ["r²SCAN+rVV10 single point, 97 runs: from 10 s (12 atoms, 112 k-points) to 39 s (24 atoms, 56 k-points) on 16 vCPUs, summing to 35 min.", "r²SCAN DFPT permittivity and Born charges with their ground state (12 atoms, 96 k-points, further k-points of its own for the field's response): 91 s on 16 vCPUs (AMD EPYC).", "phonopy, phonon spectrum and thermal properties from given force constants (12 atoms): 4 s on 4 vCPUs (AMD EPYC).", "phonopy, phonon density of states from given force constants (12 atoms): 3 s on 4 vCPUs (AMD EPYC).", "phonopy, phonon dispersion from given force constants (12 atoms): 2 s on 4 vCPUs (AMD EPYC).", "Together these used 9.6 vCPU-hours."]}}